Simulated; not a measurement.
{"formula": "Y5ZrZn4", "space_group": "P4/mmm", "property": "magnetic moments under pressure", "method": {"name": "r²SCAN, from cells of slightly less and more volume with the shape and atoms relaxed, at 0 K", "program": "dft", "known_error": "In our tests of r²SCAN on three strongly magnetic metals, the net moment's fall with pressure was within 12% of the measured one in two of them, but three times too small in YFe₂, and in 29 crystals whose d ln m/d ln V was 1 or more, another meta-GGA found no magnetic order in half, and typically differed by a factor of two in the rest."}, "notes": ["The remaining notes are on the crystal's structure and ground state.", "r²SCAN can give a metal moments that are too large, or that the real one lacks, and can choose the wrong order."], "structure": {"cell": {"a": 3.534, "c": 19.04}, "sites": [["Y", "1a", 0, 0, 0], ["Y", "2g", 0, 0, 0.1887], ["Y", "2g", 0, 0, 0.3799], ["Zr", "1d", 0.5, 0.5, 0.5], ["Zn", "2h", 0.5, 0.5, 0.0945], ["Zn", "2h", 0.5, 0.5, 0.2842]], "relaxed_in": "r²SCAN", "starting_structure": "a calculated one from the Alexandria database"}, "values": {"log_moment_slope_with_log_volume": 2.13, "hydrostatic_bulk_modulus_GPa": 62.5}, "ground_state": {"method": "r²SCAN", "program": "dft", "energy_above_hull_meV_per_atom": 40, "magnetic_order": "antiferromagnetic"}, "notes_on_the_results": {"notes": ["With 2% less and more volume (steps of 0.02 in ln V), and the shape and atoms relaxed, in the same magnetic order, the pressure changes by +1.29 and −1.20 GPa, which is a bulk modulus of 62.5 GPa. Each 1% of volume changes a by 0.33% and c by 0.35%.", "The integral of the spin density's size, which is 0.15 μB per atom, changes by −4.20% when squeezed and by +4.32% when stretched, so d ln m/d ln V is 2.13."]}, "run_times": {"this_property": ["r²SCAN relaxation in a fixed cell, 5 runs (20 atoms, 200 k-points, spin-polarised): from 45 s (3 steps) to 1.7 min (4 steps) on 16 vCPUs (AMD EPYC), summing to 5.2 min."]}}